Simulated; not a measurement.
{"formula": "Na2Te2O5", "space_group": "C2/c", "property": "dielectric response", "method": {"name": "r²SCAN perturbation theory, at 0 K", "program": "dft", "known_error": "In our tests against measurements, in r²SCAN, electronic permittivities of main-group and closed-shell compounds were typically 4% too high (65 crystals), and static ones under 20 were 4% off (85, mostly measured at room temperature)."}, "notes": ["The indices and the reflectance, at normal incidence, hold well below the gap and above the vibrations, and the polarisability is by Clausius and Mossotti's relation. A single permittivity is a mean over directions, and the single index and the reflectance follow from the mean electronic permittivity. The principal indices are listed lowest first, and the birefringence is their spread.", "Tensors have x along a and y in the plane of a and b, and a Born tensor is that of the atom at its site's listed position, with a row for each direction of the field. An element's sites are numbered in the structure's order.", "The listed frequencies are harmonic, at Γ and transverse, with each degenerate set given once. Stability away from Γ wasn't calculated.", "The values leave out spin–orbit coupling.", "The remaining notes are on the crystal's structure and ground state.", "The gap in r²SCAN is typically 20 to 30% too narrow, by our tests."], "structure": {"cell": {"a": 23.513, "b": 4.894, "c": 9.741, "beta": 102.63}, "sites": [["Na", "8f", 0.0511, 0.0174, 0.4111], ["Na", "8f", 0.1709, 0.0068, 0.706], ["Te", "8f", 0.06, 0.4954, 0.1779], ["Te", "8f", 0.1896, 0.4114, 0.4537], ["O", "8f", 0.046, 0.47, 0.861], ["O", "8f", 0.0523, 0.1194, 0.1549], ["O", "8f", 0.1459, 0.4958, 0.248], ["O", "8f", 0.1475, 0.0989, 0.4621], ["O", "8f", 0.2469, 0.252, 0.3654]], "relaxed_in": "r²SCAN", "starting_structure": "a measured one from the Crystallography Open Database"}, "values": {"static_permittivity": 17.9, "electronic_permittivity": 3.59, "ionic_permittivity": 14.3, "refractive_index": 1.9, "principal_refractive_indices": [1.795, 1.821, 2.061], "birefringence": 0.267, "reflectance_below_the_gap": 0.096, "electronic_polarisability_Å3_per_formula_unit": 15.1, "static_permittivity_tensor": [[33.2, 0, 13.2], [0, 6.42, 0], [13.2, 0, 14.1]], "electronic_permittivity_tensor": [[4.05, 0, 0.38], [0, 3.22, 0], [0.38, 0, 3.51]], "born_charges_e": [{"site": "Na1", "mean": 1.13, "tensor": [[1.06, 0.03, 0.02], [0.06, 1.2, -0.09], [0.07, 0, 1.12]]}, {"site": "Na2", "mean": 1.12, "tensor": [[1.07, 0.05, -0.1], [0.06, 1.16, -0.12], [-0.13, -0.12, 1.14]]}, {"site": "Te1", "mean": 3.5, "tensor": [[5.22, -0.15, -0.1], [-0.11, 2.6, 0.24], [0.78, 0.5, 2.68]]}, {"site": "Te2", "mean": 3.42, "tensor": [[4.12, -0.91, 1.92], [-0.57, 2.22, -0.55], [1.07, -0.91, 3.94]]}, {"site": "O1", "mean": -1.96, "tensor": [[-2.88, 0.03, 0.78], [-0.12, -0.94, 0.38], [0, -0.01, -2.07]]}, {"site": "O2", "mean": -1.61, "tensor": [[-1.17, 0.01, 0.02], [-0.03, -2.53, -0.01], [-0.14, -0.63, -1.12]]}, {"site": "O3", "mean": -2.31, "tensor": [[-3.18, 0.25, -1.92], [0.08, -0.96, 0.54], [-1.15, 0.31, -2.8]]}, {"site": "O4", "mean": -1.48, "tensor": [[-1.62, -0.59, -0.18], [-0.2, -1.64, -0.01], [0.06, 0.24, -1.17]]}, {"site": "O5", "mean": -1.82, "tensor": [[-2.63, 1.28, -0.44], [0.47, -1.11, 0.16], [-0.56, 0.49, -1.71]]}], "infrared_active_frequencies_cm-1": [50, 65, 66, 69, 72, 88, 99, 106, 117, 126, 129, 136, 136, 140, 157, 165, 172, 176, 180, 195, 197, 205, 216, 220, 237, 243, 249, 261, 284, 286, 307, 308, 339, 340, 367, 368, 381, 406, 411, 417, 433, 527, 570, 654, 666, 677, 687, 709, 710, 782, 783], "permittivity_that_each_adds": [0.06, 0.02, 2.91, 0.01, 0.19, 2.95, 0.3, 0.01, 1.56, 0.03, 0.08, 0.3, 0.13, 0.01, 0.42, 0.01, 0.01, 0.76, 0.21, 0.02, 0.2, 0.25, 0.02, 0.18, 0.06, 0.0, 0.05, 1.9, 0.4, 0.02, 0.07, 0.17, 0.07, 0.0, 0.02, 0.19, 0.03, 0.08, 0.01, 0.0, 0.0, 0.29, 0.0, 0.14, 0.02, 0.02, 0.03, 0.08, 0.01, 0.03, 0.02], "other_optical_frequencies_cm-1": [52, 56, 68, 71, 83, 94, 95, 98, 104, 114, 121, 123, 129, 133, 155, 162, 170, 179, 180, 185, 187, 190, 206, 207, 215, 222, 222, 230, 243, 251, 284, 289, 297, 317, 326, 331, 332, 333, 348, 366, 419, 421, 461, 478, 544, 608, 639, 643, 658, 700, 712, 733, 786, 793], "highest_polar_longitudinal_frequency_cm-1": 801}, "ground_state": {"method": "r²SCAN", "program": "dft", "energy_above_hull_meV_per_atom": 0, "magnetic_order": "none"}, "notes_on_the_results": {"notes": ["Of the 14.3 that the ions add to the mean permittivity, 2.95 comes from the vibration at 88 cm⁻¹ (kinetic energy 48% Te, 32% O and 20% Na), 2.91 from that at 66 cm⁻¹ (69% Te, 21% O and 10% Na) and 1.90 from that at 261 cm⁻¹ (72% O, 15% Te and 13% Na). The polar vibrations' mean frequency, weighted by what each adds and taken over inverse squares, is 102 cm⁻¹.", "The lowest optical vibration's kinetic energy is 81% Te and 13% O, and the highest one's 90% O.", "The structure's symmetry forbids piezoelectricity."]}, "run_times": {"this_property": ["r²SCAN DFPT Γ-point phonons, permittivity and Born charges with their ground state (36 atoms, 25 k-points, further k-points of its own for the field's response): 8 s on one H100 GPU."]}}